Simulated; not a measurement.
{"formula": "La5Al2Ge", "space_group": "I4/mcm", "property": "magnetic ground state among collinear orders", "method": {"name": "r²SCAN", "program": "dft", "known_error": "On metals with no moment on V to Ni or in an f shell in our tests, it told rightly whether a magnet has a net moment or is an antiferromagnet in 4 of 7, gave moments to 7 of 18 that have no magnetic order, and made weak magnets' moments several times too large. Its competing phases and elements may have used any of our builds. Put on one zero, their energies agreed within 0.13 meV per atom in nine of ten, but about one magnetic run in fifty ended in another state."}, "notes": ["The moments are spins alone, and a site's is that within a sphere whose radius is about 0.4 of its atom's shortest bond.", "A label such as La1 counts that element's sites, in the structure's order.", "The polarisation is averaged over about 0.1 eV."], "caution": "Some of these results are doubtful; see the notes after them.", "values": {"magnetic_order": "ferrimagnetic", "kind_of_order_is_decided_in_this_method": false, "net_moment_μB_per_formula_unit": 0.22, "magnetisation_T": 0.011, "site_moments_μB": {"La1": -0.06}, "spin_polarisation_at_fermi_level_percent": 13, "list_of_orders": [{"order": "parallel spins", "energy_meV_per_magnetic_atom": 0}, {"order": "no moments", "energy_meV_per_magnetic_atom": 1.2}]}, "structure": {"cell": {"a": 8.584, "c": 13.017}, "sites": [["La", "4c", 0, 0, 0], ["La", "16l", 0.1739, 0.6739, 0.1537], ["Al", "8h", 0.3834, 0.8834, 0], ["Ge", "4a", 0, 0, 0.25]], "relaxed_in": "r²SCAN", "starting_structure": "a calculated one from the Alexandria database"}, "ground_state": {"method": "r²SCAN", "program": "dft", "energy_above_hull_meV_per_atom": 36}, "notes_on_the_results": {"notes": ["By their coarse meshes of k-points, the list's energies can be several meV off.", "The magnetic order is undecided, since the lowest states are too close to rank with confidence. The values are for one of them. Spins are parallel out to 3.11 Å, and opposed in all of the La1–La2 pairs at 3.75 Å and in none of the La2–La2 pairs at 3.90 Å. DFT often gives a metal weak moments that the real one lacks, so this one's may not be real.", "This is the lowest state found from seven collinear starts. The list's distances and energies, per La, are from rougher runs with fewer k-points, on the structure relaxed from parallel spins. With the two compared states relaxed and with the full k-points, the best other state whose large spins aren't parallel lies 1.7 meV per La higher."]}}